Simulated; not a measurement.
{"formula": "CsMnBr3", "space_group": "P6_3/mmc", "property": "relaxed structure and ground state", "method": {"name": "revPBE+D3", "program": "dft", "in_general": "The crystal is relaxed with density functional theory in a plane-wave PAW code, using revPBE+D3, with spin. That is revPBE, a GGA functional, with the D3(BJ) correction for dispersion forces. DFT starts from a learned potential's guess (PET-MAD or PET-OMat) where that lies near the starting structure, and from the starting structure too where the guess goes far. A few collinear magnetic orders are tried wherever a moment survives, and the relaxation keeps the starting symmetry unless such an order lowers it. All this is at 0 K, for perfectly ordered crystals, without zero-point energy, spin–orbit coupling or a Hubbard U."}, "caution": "Some of these results are doubtful; see the notes after them.", "values": {"volume_Å3_per_atom": 32.95, "density_g_per_cm3": 4.31, "formation_energy_eV_per_atom": -1.292, "band_gap_eV": 2.26, "least_direct_gap_eV": 2.27, "magnetic_order": "antiferromagnetic", "net_spin_moment_μB_per_formula_unit": 0.0, "largest_atomic_spin_moment_μB": 4.38}, "structure": {"cell": {"a": 7.696, "c": 6.423}, "sites": [["Cs", "2c", "1/3", "2/3", 0.25], ["Mn", "2a", 0, 0, 0], ["Br", "6h", 0.8387, 0.6774, 0.25]], "relaxed_in": "revPBE+D3", "starting_structure": "a measured one from the Crystallography Open Database", "before_relaxation": {"space_group": "P6_3/mmc", "cell": {"a": 7.618, "c": 6.519}, "sites": [["Cs", "2c", "1/3", "2/3", 0.25], ["Mn", "2a", 0, 0, 0], ["Br", "6h", 0.847, 0.694, 0.25]]}}, "measured": ["Measured at an unlisted temperature: a = 7.618 Å and c = 6.519 Å (Seifert and Dau, Zeitschrift für anorganische und allgemeine Chemie 391, 302, 1972; COD 1532232). The relaxed volume is 0.6% larger. In the measured cell, the relaxed fractional coordinates put every atom within 0.11 Å of its measured place."], "notes_on_the_results": {"notes": ["Relaxed CsMnBr₃: space group P6_3/mmc, 10 atoms in the primitive cell, 32.95 Å³ per atom, 4.31 g/cm³", "Neighbours: Cs has 12 Br (6 at 3.85 and 6 at 3.95 Å) [CsBr₁₂ anticuboctahedron]. Mn has 6 Br at 2.68 Å [MnBr₆ octahedron]. Br has 2 Mn at 2.68 Å (74° apart) and 4 Cs (2 at 3.85 and 2 at 3.95 Å). The shortest Mn–Mn distance is 3.21 Å.", "Formation energy: −1.292 eV per atom, from bcc Cs (space group Im-3m), antiferromagnetic γ-Mn (space group I4/mmm, not its usual form) and solid Br₂ (space group Cmce).", "D3's coefficients for Mn aren't steady in this crystal. As its lengths go from 85% to 102%, their change moves D3's energy by 55 meV per atom, by the program s-dftd3. In our tests of HSE06+D3, crystals in which it moved by over 8 meV per atom typically came out 2% larger in volume than in r²SCAN+rVV10, and others 3% smaller. So this cell and its energy may be false.", "Magnetism: antiferromagnetic, with no net moment. Spins are opposed in all of the Mn–Mn pairs at 3.21 Å. The spins form alternating (102) layers, 2.9 Å apart. The moments within atomic spheres, whose radii are about 0.4 of each atom's shortest bond and so grow with it, are Mn ±4.38 μB.", "This is the lowest state found from six collinear starts. On the structure relaxed from parallel spins, rougher runs with fewer k-points give the states these energies in meV per Mn, by the share of Mn–Mn pairs that are opposed: this order (all at 3.25 Å and 2/3 at 7.70 Å), −52; all at 3.25 Å and none at 7.70 Å, −52; half at 3.25 Å and 2/3 at 7.70 Å, −29; half at 3.25 Å and none at 7.70 Å, −27; parallel, 0. With each relaxed and with the full k-points, this state lies 55 meV per Mn below parallel spins. The list leaves out further states, from −2.5 up.", "Band gap (revPBE+D3): 2.26 eV, indirect. The least direct gap is 2.27 eV. That is in the zone of the magnetic cell, which is twice as large as the crystal's primitive cell and folds its bands."], "on_the_method": {"caveats": ["D3's coefficients for Mn aren't steady in this crystal. As its lengths go from 85% to 102%, their change moves D3's energy by 55 meV per atom, by the program s-dftd3. In our tests of HSE06+D3, crystals in which it moved by over 8 meV per atom typically came out 2% larger in volume than in r²SCAN+rVV10, and others 3% smaller. So this cell and its energy may be false.", "D3's coefficients change steeply with this crystal's size, which may have given it a false cell, energy, modulus or magnetic order."]}}, "run_times": {"this_calculation": ["revPBE+D3 single point, 11 runs (spin-polarised): from 3 s (10 atoms, 3×3×3 k-mesh, light settings) to 46 s (20 atoms, 32 k-points, light settings) on 4 vCPUs, summing to 2.8 min.", "revPBE+D3 single point (20 atoms, 72 k-points, spin-polarised): 47 s on 16 vCPUs (Intel Xeon).", "revPBE+D3 relaxation (10 atoms, 36 k-points, spin-polarised, 5 steps): 21 s on 4 vCPUs (AMD EPYC).", "revPBE+D3 relaxation (20 atoms, 18 k-points, spin-polarised, 5 steps): 20 s on 16 vCPUs (AMD EPYC).", "revPBE+D3 single point with band energies, 2 runs (20 atoms, 72 k-points, spin-polarised): 13 s (bands at 19 k-points) and 18 s (bands at 37 k-points) on 16 vCPUs (AMD EPYC).", "s-dftd3, D3 dispersion energies at several volumes (10 atoms): 1 s on 4 vCPUs (Intel Xeon).", "Together these used 39 vCPU-minutes."]}}